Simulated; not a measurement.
{"formula": "HfO2", "space_group": "Pca2_1", "property": "point defect", "of": {"defect": "Bi on Hf's site"}, "method": {"name": "HSE06 supercell at one k-point, with the atoms relaxed from where r²SCAN left them after a search in PBEsol, and corrected for its size, with r²SCAN's changes of energy in a larger supercell of 192 atoms", "program": "VASP 6.6.1, with our DFT code for the band gap and the permittivities, and pydefect 0.10.1 for the correction", "known_error": "This sort of defect wasn't checked systematically, but donors' levels deeper than 0.1 eV were 0.3 eV from measured ones on average, and anion vacancies' 0.5 eV; those tests had no larger supercell and no relaxation in the hybrid. This method failed a later check on impurities of many sorts, though it would have passed without the cases in Ge. It missed 11 of 52 measured levels, and we allowed at most a fifth. With each missed one put at a band edge, it was off by 17% of the gap on average, and a guess of mid-gap by 24%. That leaves out 54 more, which it hadn't settled or hadn't been run for. Of the 33 in hosts other than Ge it missed 2, and was off by 9%, against that guess's 24%."}, "notes": ["Charges from +1 to −1 were calculated, in a supercell of 96 atoms whose images lie 10.5 Å apart. There, at one mean-value k-point, away from Γ, VASP relaxed 20 defect structures with PBEsol, and then, with r²SCAN, the best at each charge that the defect held. A relaxation stops, often at its first step in the second functional, once it is predicted to gain under 4 meV more in the first or 8 meV in the second, and that gain is counted. One that runs out of steps may have up to 50 meV left. The size correction (after Kumagai and Oba) uses a static permittivity of 19 to 24 by axis.", "Spin–orbit coupling is left out, and could move a level in the 6p shell of Bi by half an eV or more, though hardly one in its 6s shell.", "Only the nearest neighbours are listed, so longer bonds may be left out.", "The remaining notes are on the crystal's structure and ground state.", "The gap in r²SCAN is typically 20 to 30% too narrow, by our tests."], "caution": "Some of these results are doubtful; see the notes after them.", "values": {"host_band_gap_eV": 6.08, "stable_charges": [1, -1], "further_charges_may_be_stable": true, "transition_levels": [{"charges": "+1/-1", "above_valence_band_eV": 1.84, "below_conduction_band_eV": 4.24}]}, "structure": {"cell": {"a": 5.247, "b": 5.031, "c": 5.06}, "sites": [["Hf", "4a", 0.0325, 0.233, 0], ["O", "4a", 0.133, 0.43, 0.3602], ["O", "4a", 0.2321, 0.9611, 0.7499]], "relaxed_in": "r²SCAN", "starting_structure": "a calculated one from the Materials Project"}, "ground_state": {"method": "r²SCAN", "program": "our DFT code", "energy_above_hull_meV_per_atom": 20, "magnetic_order": "none"}, "notes_on_the_results": {"notes": ["VASP then relaxed the perfect cell and four of the defect's structures in HSE06, on the same lattice. The perfect cell's atoms moved by up to 0.01 Å, which gained 0.02 eV, and the defect's structures were given the same moves beforehand. The valence-band top is the perfect cell's highest level, moved by r²SCAN's step from its k-point to the true top, and the gap of 6.1 eV is HSE06's by our DFT code. These values leave out spin–orbit coupling, which narrows the ground state's gap by 0.05 eV.", "With r²SCAN, VASP also relaxed the states that are stable or nearly so in a larger supercell, of 192 atoms whose images lie 14.3 Å apart, and corrected them likewise. That changed their energies by +0.01 eV at +1, −0.01 eV at 0 and −0.05 eV at −1. HSE06 wasn't run in that cell, and its energies at those charges are given the same changes.", "As the Fermi level rises through the gap, the defect's charge goes from +1 to −1. (+1/−1) lies 1.84 eV above the valence-band top and 4.24 eV below the conduction-band bottom. It takes more than one electron at once, but there the charge 0 lies 0.08 eV higher, so near that a negative U isn't shown.", "Counting from the valence-band top, the study from r²SCAN's energies, in the same gap, has (+1/−1) at 1.90 eV.", "At a charge of +1, it has 7 O at 2.06 to 2.34 Å, where Hf had 7 O at 2.03 to 2.25 Å. At a charge of −1, it has 7 O at 2.19 to 2.49 Å, where Hf had 7 O at 2.03 to 2.25 Å.", "The defect's own relaxation in HSE06 gained 0.02 eV at +1, 0.01 eV at 0 and 0.01 eV at −1.", "The following capture's numbers are only for information, and aren't settled, since one of its two states isn't counted as stable. At a charge of +1 the defect can capture an electron from the conduction-band bottom, which frees 4.16 eV. The atoms then move, by 1.8 amu^½ Å in mass-weighted distance, and give 1.15 eV to phonons, so the emission peaks at 3.01 eV. Of that relaxation, 0.32 eV is the correction for the cell's size, mostly for the ions' polarisation beyond it. The motion and its forces are only those within the cell. By the forces that set off that motion, the phonons' mean energy is 77 meV, and so the Huang–Rhys factor is 15. That makes the band 0.70 eV wide at half its height in the cold, and 0.74 eV at 300 K. The two states' parabolas cross 2.0 eV up, which is the classical barrier to capture without light. Any error in HSE06's gap passes into these energies. This capture is at the level (+1/0), 1.93 eV above the valence-band top and 4.16 eV below the conduction-band bottom. That isn't among the levels above, since the state at a charge of 0 misses being stable by 0.08 eV where it comes nearest. In that state, with one unpaired electron and 71% of the atoms' spin on one Bi and four O, it has 7 O at 2.14 to 2.45 Å, where Hf had 7 O at 2.03 to 2.25 Å.", "HSE06 often makes so wide a gap too narrow, by a few tenths of an eV or, in the widest, by over 2 eV, so levels may lie further from one edge or both than is given, and one just inside the true gap may be missed.", "The functionals r²SCAN, HSE06 and DD-RSH-CAM agree that this defect can turn positive (a donor level) or negative (an acceptor level), and that it is stable at a charge of +1 and −1. A level counts here however deep it is, and needn't dope the crystal. Further charges may be stable in each. The one level that can be compared is (+1/−1): r²SCAN, HSE06 and DD-RSH-CAM put it 31%, 30% and 34% of the way up their gaps, and differ by 4% of the gap. These results aren't independent: each hybrid starts from r²SCAN's structures and spins and tries no other charge, and r²SCAN takes HSE06's band edges.", "Across a series of dopants on Hf's site in this crystal, r²SCAN, HSE06 and DD-RSH-CAM mostly agree on the trend of the levels that all three give as values. Among 10 dopants, 29 pairs of those levels have the same charges and lie at least 5% of the gap apart in some functional, and all three put 26 of these pairs in the same order. That leaves out any level that one of them doesn't settle, on which they may agree less. On whether a dopant can turn positive, negative, both or neither anywhere in the gap, they agree for 10 of the 10 whose stable charges all three give.", "The remaining notes are on the crystal's structure and ground state.", "The crystal lies 20 meV per atom above another structure of this formula, a measured one (COD 1528988) in space group P2_1/c."]}, "run_times": {"this_property": ["Our DFT code, r²SCAN single point (12 atoms, 96 k-points): 13 s on 4 vCPUs (AMD EPYC).", "Our DFT code, HSE06 single point with band energies (12 atoms, 36 k-points, bands at 10 k-points): 60 s on 16 vCPUs (AMD EPYC).", "Our DFT code, r²SCAN single point with band energies (12 atoms, 128 k-points, bands at 4 k-points): 17 s on 4 vCPUs (AMD EPYC).", "Our DFT code, r²SCAN DFPT Γ-point phonons, permittivity and Born charges with their ground state (12 atoms, 96 k-points, further k-points of its own for the field's response): 32 s on 16 vCPUs (AMD EPYC).", "pydefect, finite-size charge corrections, 33 runs: 2 to 3 s each on 4 vCPUs (Intel Xeon), summing to 72 s.", "Its runs, timed or not, include those on the perfect crystal, and the semilocal search for the defect's structures."]}}